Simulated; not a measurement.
{"formula": "C2H3ClCuN", "space_group": "Pnma", "property": "point defect", "of": {"defect": "C vacancy", "site": ["C", "4c", 0.1307, 0.25, 0.3564]}, "method": {"name": "r²SCAN+rVV10 supercell at one k-point, searched from several starting structures in PBEsol, corrected for its size, and set against HSE06's band edges", "program": "VASP 6.6.1, with our DFT code for the band edges and the permittivity, and pydefect 0.10.1 for the correction"}, "notes": ["Only the nearest neighbours are listed, so longer bonds may be left out.", "The remaining notes are on the crystal's structure and ground state.", "r²SCAN binds monovalent Cu in halides too weakly against divalent Cu and the metal, by 0.3 to 0.5 eV for each Cu atom in our tests against measurement. So it makes the real CuCl, CuBr and CuI unstable, and halides with less Cu too stable.", "r²SCAN+rVV10 puts Cu's and Ag's filled d levels too high, so such a compound's gap is typically 0.6 to 1.1 eV too narrow, and can close."], "caution": "Some of these results are doubtful; see the notes after them.", "values": {"stable_charges": null, "transition_levels": null, "formation_energy_with_fermi_level_at_valence_band_top_eV": null, "formation_energy_with_fermi_level_in_mid_gap_eV": null}, "structure": {"cell": {"a": 8.479, "b": 3.805, "c": 11.948}, "sites": [["Cu", "4c", 0.1189, 0.25, 0.0618], ["C", "4c", 0.1307, 0.25, 0.3564], ["C", "4c", 0.4653, 0.25, 0.1171], ["N", "4c", 0.3329, 0.25, 0.094], ["H", "4c", 0.2009, 0.25, 0.4331], ["H", "8d", 0.1606, 0.0195, 0.3067], ["Cl", "4c", 0.0231, 0.25, 0.874]], "relaxed_in": "r²SCAN+rVV10", "starting_structure": "a measured one from the Crystallography Open Database"}, "ground_state": {"method": "r²SCAN+rVV10", "program": "our DFT code", "energy_above_hull_meV_per_atom": 254, "magnetic_order": "none"}, "notes_on_the_results": {"notes": ["By its imaginary polar vibration the perfect crystal would distort at 0 K, and these numbers are for the undistorted form.", "Charges from +2 to −2 were calculated, in a supercell of 128 atoms whose images lie 11.4 Å apart. There, at one mean-value k-point, away from Γ, VASP relaxed 14 defect structures with PBEsol, and then, with r²SCAN+rVV10, the best at each charge that the defect held. A relaxation stops, often at its first step in the second functional, once it is predicted to gain under 4 meV more in the first or 8 meV in the second, and that gain is counted. One that runs out of steps may have up to 50 meV left. The size correction (after Kumagai and Oba) uses a static permittivity taken as 4.1 to 8.5 by axis. In our DFT code's perturbation theory with r²SCAN a polar vibration is imaginary, at 115i cm⁻¹, so the crystal has no static permittivity of its own, and that vibration is taken as real and very soft. Of two sites it is on the one that is lowest at a charge of 0, by 1.17 eV in PBEsol. Its other charges were started only there, and on another site its levels may differ.", "The band edges are HSE06's, by our DFT code, 4.3 eV apart. Aligned by the mean electrostatic potential, HSE06's valence-band top lies 0.92 eV below r²SCAN+rVV10's, and its conduction-band bottom 0.40 eV above r²SCAN+rVV10's, whose gap is 2.95 eV with the supercell's settings. Unless it is said below, a deep level stays put while those edges move, so its depth changes by that edge's shift.", "The defect's levels aren't settled, since at a charge of 0 and −1 a run didn't finish or didn't settle, and at a charge of +2 and −2 the whole cell rearranged. Started from the same rearrangement, the perfect supercell falls by 0.23 eV in PBEsol, so at the search's rough settings the crystal itself isn't stable.", "The study goes on without counting those runs of the defect, so none of the numbers below is settled. That leaves no calculated state at a charge of +2, −1 and −2, though one there may be stable. It may lie far lower, so any formation energy below may be far too high, and any charge beyond those that were calculated is a guess. The states that are counted give no level in the gap.", "At a charge of 0, one H atom nearby moves 1.4 Å, into the empty site, and then has 1 C at 1.07 Å, while 2 other H atoms move 1.1 Å, and 4 atoms have between them formed 1 H–H bond of 0.75 Å and 1 C–H bond of 1.07 Å.", "Formation energy, not settled: 1.24 eV with the Fermi level in mid-gap (1.24 eV at the valence-band top and 1.24 eV at the conduction-band bottom), with a chemical potential, counted from the element at 0 K, of 0.00 eV for C, in equilibrium with elemental C. By these energies the crystal can't form from Cl₂, H₂ and N₂ at 1000 K and 1 bar (−1.20 eV for Cl, −0.71 eV for H and −1.03 eV for N), so, of the growths that its competing phases allow, the one that needs the least of those gases is taken, whether or not it is the best. These energies put the crystal 252 meV per atom above its competing phases of other formulas, so it is taken as level with them, which narrows the chemical potentials' range or fixes them.", "At a charge of +2, 0, −1 and −2 at least one starting structure didn't settle, or rearranged the whole cell, and is left out.", "These further numbers aren't settled. A state at a charge of −2 isn't counted, since the whole cell rearranged. If it is counted, then by r²SCAN+rVV10's own states, at 0 and −2, (0/−2) lies 1.61 eV below the conduction-band bottom. A rearranged cell's energy may include the 0.23 eV that the perfect supercell gains too.", "The remaining notes are on the crystal's structure and ground state.", "Its volume ends 8% smaller than in the measured structure from which it began. The calculation leaves out thermal and zero-point expansion."], "on_the_method": {"known_error": "This sort of defect wasn't checked systematically, but donors' levels deeper than 0.1 eV were 0.4 eV from measured ones on average, and anion vacancies' 0.6 eV; formation energies were 0.5 eV off for Schottky and Frenkel pairs, nearly all in halides, and a like calculation of neutral oxygen vacancies was 0.8 eV off."}}, "run_times": {"this_property": ["Our DFT code, r²SCAN single point (32 atoms, 24 k-points): 11 s on 4 vCPUs (AMD EPYC).", "Our DFT code, r²SCAN single point (32 atoms, 120 k-points): 9 s on 16 vCPUs (AMD EPYC).", "Our DFT code, r²SCAN single point with band energies, 3 runs (32 atoms, 24 k-points): from 6 s (bands at 18 k-points) to 14 s (bands at 53 k-points) on 16 vCPUs (AMD EPYC), summing to 28 s.", "Our DFT code, HSE06 single point with band energies (32 atoms, 30 k-points, bands at 3 k-points): 2.2 min on 16 vCPUs (AMD EPYC).", "Our DFT code, r²SCAN single point with band energies (32 atoms, 48 k-points, bands at 4 k-points): 23 s on 4 vCPUs (AMD EPYC).", "Our DFT code, r²SCAN DFPT Γ-point phonons, permittivity and Born charges with their ground state (32 atoms, 24 k-points, further k-points of its own for the field's response): 79 s on 16 vCPUs (AMD EPYC).", "pydefect, finite-size charge corrections, 13 runs: 3 to 4 s each on 4 vCPUs (AMD EPYC), summing to 45 s.", "Its runs, timed or not, include those on the perfect crystal, and any on an element, but not those behind its hull of competing phases."]}}